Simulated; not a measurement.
{"formula": "SrTiO3", "space_group": "Imma", "property": "point defect", "of": {"defect": "La on Sr's site"}, "method": {"name": "r²SCAN supercell at one k-point, searched from several starting structures in PBEsol, corrected for its size, and set against HSE06's band edges", "program": "VASP 6.6.1, with our DFT code for the band edges and the permittivity, and pydefect 0.10.1 for the correction"}, "notes": ["Charges from +1 to −1 were calculated, in a supercell of 60 atoms whose images lie 9.6 Å apart. There, at one mean-value k-point, away from Γ, VASP relaxed ten defect structures with PBEsol, and then, with r²SCAN, the best at each charge that the defect held. A relaxation stops, often at its first step in the second functional, once it is predicted to gain under 4 meV more in the first or 8 meV in the second, and that gain is counted. One that runs out of steps may have up to 50 meV left. The size correction (after Kumagai and Oba) uses a static permittivity taken as over 200. In our DFT code's perturbation theory with r²SCAN a polar vibration is imaginary, at 91i cm⁻¹, so the crystal has no static permittivity of its own, and that vibration is taken as real and very soft.", "Only the nearest neighbours are listed, so longer bonds may be left out. In such a compound of Ti, HSE06's gap may be too wide as well as too narrow, and the levels' depths err with it. The edges' error also passes into the formation energies of charged states, and of those with a shallow or localised carrier.", "The remaining notes are on the crystal's structure and ground state.", "The gap in r²SCAN is typically 20 to 30% too narrow, by our tests."], "caution": "Some of these results are doubtful; see the notes after them.", "values": {"host_band_gap_eV": 3.38, "stable_charges": [1, 0], "transition_levels": [{"charges": "+1/0", "above_valence_band_eV": 3.38, "below_conduction_band_eV": 0.0, "kind": "shallow donor"}], "formation_energy_with_fermi_level_at_valence_band_top_eV": {"+1": -3.25, "0": 0.13}, "formation_energy_with_fermi_level_in_mid_gap_eV": -1.56, "growth_for_these_energies": {"favours_the_defect": "most", "chemical_potentials_from_elements_at_0_K_eV": {"La": -1.89, "Sr": -0.82}, "in_equilibrium_with": ["solid Sr₉LaTi₁₀O₃₀ from the Materials Project"]}}, "structure": {"cell": {"a": 5.522, "b": 7.805, "c": 5.53}, "sites": [["Sr", "4e", 0, 0.25, 0.5003], ["Ti", "4a", 0, 0, 0], ["O", "4e", 0, 0.25, 0.0228], ["O", "8g", 0.25, 0.5115, 0.25]], "relaxed_in": "r²SCAN", "starting_structure": "a calculated one from the Open Quantum Materials Database"}, "ground_state": {"method": "r²SCAN", "program": "our DFT code", "energy_above_hull_meV_per_atom": 0, "magnetic_order": "none"}, "notes_on_the_results": {"notes": ["By its imaginary polar vibration the perfect crystal would distort at 0 K, and these numbers are for the undistorted form.", "Aligned by the mean electrostatic potential, HSE06's valence-band top lies 0.70 eV below r²SCAN's, and its conduction-band bottom 0.40 eV above r²SCAN's, whose gap is 2.28 eV with the supercell's settings. Unless it is said below, a deep level stays put while those edges move, so its depth changes by that edge's shift.", "The level (+1/0) is shallow: no deeper state of its electron was found by a search that began in PBEsol, and a hydrogen-like model with a calculated band mass of 0.85 free-electron masses binds it by under 0.01 eV.", "At a charge of +1, it has 12 O at 2.53 to 2.89 Å, where Sr had 12 O at 2.64 to 2.89 Å.", "Where La has a partly filled d or f shell, its levels are less sure, since r²SCAN misplaces such a shell. At a charge of −1 the extra electrons spread widely from each of the search's usual starting structures that settled in PBEsol, whose conduction band lies too low. So four distorted starting structures were relaxed again at a k-point where that band lies 0.10 eV higher. None gave a settled structure with those electrons localised in the gap. A DX centre isn't ruled out.", "O₂ is taken as no richer than at 1000 K and 1 bar, and all else is at 0 K. With the Fermi level less than 3.25 eV above the valence-band top its energy is below zero, so it would form until it had pushed the Fermi level back.", "The remaining notes are on the crystal's structure and ground state.", "The crystal's relaxation began in space group Pnma with 20 atoms in the primitive cell, and ended within 0.03 Å of the higher symmetry of space group Imma."], "on_the_method": {"known_error": "Twenty donors' levels were 0.15 eV from measured ones on average, but the seven deeper than 0.1 eV were 0.4 off and the worst 1.4; formation energies were 0.5 eV off for Schottky and Frenkel pairs, nearly all in halides, and a like calculation of neutral oxygen vacancies was 0.8 eV off."}}, "run_times": {"this_property": ["Our DFT code, r²SCAN single point, 2 runs (10 atoms): 5 s (4×4×4 k-mesh) and 11 s (300 k-points) on 4 vCPUs (Intel Xeon).", "Our DFT code, HSE06 single point with band energies (10 atoms, 4×4×4 k-mesh, bands at 4 k-points): 26 s on 16 vCPUs (Intel Xeon).", "Our DFT code, r²SCAN single point with band energies (10 atoms, 6×6×6 k-mesh, bands at 4 k-points): 8 s on 4 vCPUs (Intel Xeon).", "Our DFT code, r²SCAN DFPT Γ-point phonons, permittivity and Born charges with their ground state (10 atoms, 5×5×5 k-mesh, further k-points of its own for the field's response): 18 s on 16 vCPUs (AMD EPYC).", "pydefect, finite-size charge corrections, 10 runs: 2 s each on 4 vCPUs (AMD EPYC), summing to 20 s.", "Its runs, timed or not, include those on the perfect crystal, and any on an element, but not those behind its hull of competing phases."]}}